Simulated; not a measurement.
{"formula": "Li3PO4", "space_group": "Pmn2_1", "property": "point defect", "of": {"defect": "interstitial Li"}, "method": {"name": "DD-RSH-CAM supercell at one k-point, with the atoms held where r²SCAN left them after a search in PBEsol, and corrected for its size", "program": "VASP 6.6.1, with our DFT code for the band gap and the permittivities, and pydefect 0.10.1 for the correction"}, "notes": ["Charges from +1 to −1 were calculated, in a supercell of 128 atoms whose images lie 11.4 Å apart. There, at one mean-value k-point, away from Γ, VASP relaxed seven defect structures with PBEsol, and then, with r²SCAN, the best at each charge that the defect held. A relaxation stops, often at its first step in the second functional, once it is predicted to gain under 4 meV more in the first or 8 meV in the second, and that gain is counted. One that runs out of steps may have up to 50 meV left. The size correction (after Kumagai and Oba) uses a static permittivity of 5.0 to 5.7 by axis.", "Only its likeliest places were calculated, so a lower one may have been missed. Only the nearest neighbours are listed, so longer bonds may be left out.", "In our tests on nine oxides of Zn, Cd or main-group metals, DD-RSH-CAM's gap was always wider than the measured one, by 0.7 eV on average. So this gap may be too wide, and levels may lie nearer one edge or both than is given.", "The remaining notes are on the crystal's structure and ground state.", "The gap in r²SCAN is typically 20 to 30% too narrow, by our tests."], "caution": "Some of these results are doubtful; see the notes after them.", "values": {"host_band_gap_eV": 10.94, "stable_charges": [1, 0], "further_charges_may_be_stable": true, "transition_levels": [{"charges": "+1/0", "above_valence_band_eV": null, "below_conduction_band_eV": null}]}, "structure": {"cell": {"a": 6.086, "b": 5.213, "c": 4.83}, "sites": [["Li", "2a", 0, 0.1581, 0], ["Li", "4b", 0.2473, 0.3272, 0.5009], ["P", "2a", 0, 0.8254, 0.509], ["O", "2a", 0, 0.1065, 0.4072], ["O", "2a", 0, 0.8198, 0.8285], ["O", "4b", 0.2082, 0.6865, 0.4026]], "relaxed_in": "r²SCAN", "starting_structure": "a measured one from the Crystallography Open Database"}, "ground_state": {"method": "r²SCAN", "program": "our DFT code", "energy_above_hull_meV_per_atom": 0, "magnetic_order": "none"}, "notes_on_the_results": {"notes": ["VASP then ran DD-RSH-CAM on two of the defect's structures and on the perfect cell, with the atoms held. Those are the states that were stable in r²SCAN or might become so, and the hybrid hasn't tested any other charge. The valence-band top is the perfect cell's highest level, moved by r²SCAN's step from its k-point to the true top, and the gap of 10.9 eV is DD-RSH-CAM's by our DFT code. DD-RSH-CAM's share of exact exchange falls from 100% at short range to 41% at long range, which is the inverse of the crystal's electronic permittivity, and is half way between at 0.3 Å.", "As the Fermi level rises through the gap, the defect's charge goes from +1 to 0. (+1/0) isn't settled: at a charge of 0, no state was found that holds its electron, but with a calculated band mass of 0.61 free-electron masses that would be bound too tightly for a hydrogen-like model. It isn't known whether the defect can turn negative.", "Counting from the valence-band top, the study from r²SCAN's energies, in HSE06's gap of 8.0 eV, has (+1/0) not settled.", "At a charge of +1, it has 5 O at 1.93 to 2.18 Å and 1 Li at 2.18 Å.", "In DD-RSH-CAM some of the charge is in a band at a charge of 0, so that state is left out.", "These further numbers aren't settled. A state at a charge of 0 isn't counted, since some of the charge is in a band. If it is counted, then by DD-RSH-CAM's own states, at +1 and 0, (+1/0) lies 0.56 eV below the conduction-band bottom. The energy of so spread an electron depends on the cell. At its one k-point, the perfect crystal's lowest empty level lies 0.30 eV above the conduction-band bottom, and the electron gains up to 0.67 eV by exchange with itself."], "on_the_method": {"known_error": "This sort of defect wasn't checked systematically, but donors' levels deeper than 0.1 eV were 0.4 eV from measured ones on average, and anion vacancies' 0.2 eV."}}, "run_times": {"this_property": ["Our DFT code, r²SCAN DFPT permittivity and Born charges with their ground state (16 atoms, 72 k-points, further k-points of its own for the field's response): 19 s on 4 vCPUs (Intel Xeon 6975P-C).", "Our DFT code, RPA@r²SCAN dielectric matrix at one q-point with its ground state (16 atoms, 4 k-points, 639 empty bands, 150 eV screening cutoff): 12 s on 16 vCPUs (AMD EPYC).", "Our DFT code, DD-RSH-CAM single point (16 atoms, 36 k-points): 17 s on 16 vCPUs (AMD EPYC).", "Our DFT code, DD-RSH-CAM's screened stand-in single point with band energies (16 atoms, 36 k-points, bands at 4 k-points): 31 s on 16 vCPUs (AMD EPYC).", "Our DFT code, r²SCAN single point (16 atoms, 72 k-points): 5 s on 4 vCPUs (AMD EPYC 9R45).", "Our DFT code, HSE06 single point with band energies (16 atoms, 36 k-points, bands at 4 k-points): 35 s on 16 vCPUs (AMD EPYC).", "Our DFT code, r²SCAN single point with band energies (16 atoms, 108 k-points, bands at 4 k-points): 9 s on 4 vCPUs (AMD EPYC).", "Our DFT code, r²SCAN DFPT Γ-point phonons, permittivity and Born charges with their ground state (16 atoms, 72 k-points, further k-points of its own for the field's response): 23 s on 16 vCPUs (AMD EPYC).", "pydefect, finite-size charge corrections, 7 runs: 2 to 3 s each on 4 vCPUs, summing to 15 s.", "Its runs, timed or not, include those on the perfect crystal, and the semilocal search for the defect's structures."]}}